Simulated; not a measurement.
{"formula": "Hf2WSi2", "space_group": "P4/mbm", "property": "electric field gradients and quadrupole couplings", "method": {"name": "r²SCAN", "program": "dft", "known_error": "In our tests on 74 crystals, 83 quadrupole couplings of various elements lay typically 10% from the measured ones, and within 25% four times in five, though small ones can be far off."}, "notes": ["The gradients are for atoms at rest. Vzz is the tensor's principal value of largest size. A coupling is the size of eQVzz/h, for the isotope's tabulated quadrupole moment Q (Stone, IAEA, INDC(NDS)-0833, 2021).", "Spin–orbit coupling is left out, which can move the gradients at and beside Hf and W. In our tests it moved some heavy elements' by next to nothing, and Bi's in Bi₂Se₃ by over half.", "We haven't compared a gradient at W with measurement, so the known error doesn't cover it."], "caution": "Some of these results are doubtful; see the notes after them.", "values": {"sites": {"Hf": {"Vzz_1e21_V_per_m2": -10.8, "asymmetry": 0.63, "Vzz_axis": "at right angles to c", "isotope": "177Hf", "quadrupole_coupling_size_MHz": 878, "highest_NQR_line_MHz": 180}, "W": {"Vzz_1e21_V_per_m2": 12.3, "asymmetry": 0.0}, "Si": {"Vzz_1e21_V_per_m2": 1.93, "asymmetry": 0.26}}}, "structure": {"cell": {"a": 6.645, "c": 3.737}, "sites": [["Hf", "4g", 0.1743, 0.6743, 0], ["W", "2b", 0, 0, 0.5], ["Si", "4h", 0.3722, 0.8722, 0.5]], "relaxed_in": "r²SCAN", "starting_structure": "a calculated one from the Alexandria database"}, "ground_state": {"method": "r²SCAN", "program": "dft", "energy_above_hull_meV_per_atom": 0, "magnetic_order": "none"}, "notes_on_the_results": {"notes": ["At W and Si, a coarser mesh of k-points may change the gradient by up to a quarter, or by 0.04 × 10²¹ V/m² where it is small.", "The remaining notes are on the crystal's structure and ground state.", "Spin–orbit coupling takes the ground state's density of states at the Fermi level from 0.25 to 0.20 per eV per atom."]}, "run_times": {"this_property": ["r²SCAN single point with electric field gradients (10 atoms, 2,400 k-points): 18 s on 16 vCPUs (AMD EPYC).", "r²SCAN single point with electric field gradients (10 atoms, 1,078 k-points): 27 s on 4 vCPUs (AMD EPYC).", "Together these used 6.6 vCPU-minutes."]}}